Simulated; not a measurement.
{"step": "RhF6* → RhF5* + F*", "covered_by": "NH*, 6 in the cell, or 6.0 a nm²", "face": "Rh(111)", "about": "Part of a network of reactions for the thermal atomic layer deposition of Rh on itself. The slab was cut from the crystal at rev-vdW-DF2's lattice (a = 3.811 Å), and is 6.6 Å thick, with its lowest 50% of atoms held. In rev-vdW-DF2's tests of this slab with Cl, CO and an adatom, a finer k-mesh than the energies' moved an energy of adsorption by up to 0.01 eV (0.6%), a wider cell (where the site was the same) by 0.04 eV (2.1%), and more held layers by 0.06 eV (3.0%), where the percentages are of those energies' mean size. The clean slab has no moment in rev-vdW-DF2, but r²SCAN+rVV10 has a magnetic state that is 3 meV an atom lower, which isn't used.", "method": "Plane-wave PAW DFT in our DFT code. rev-vdW-DF2 made the structures and vibrations, from starts that learned potentials proposed, and r²SCAN+rVV10, optB88-vdW and RPBE are single points on those structures. optB88-vdW is close kin to rev-vdW-DF2, so their agreement shows little. RPBE has no dispersion, so it binds large fragments too weakly, to the slab and to each other. A star marks what is adsorbed. Energies are electronic, with no zero-point energy unless they say so. PET-MAD ran with D3 dispersion. The slab is Rh64, with its lowest 32 atoms held, in a cell of 1.01 nm² by 25 Å, with a dipole correction. Its k-mesh is 2×2 shifted for structures and 3×3 shifted for energies, which are extrapolated from a Gaussian smearing of 0.2 eV. Each energy had a search for lower electronic states. rev-vdW-DF2's also tested for a magnet, and the other methods have spin only where it found one. In a bond or a structure the slab's atoms are marked (s) and the layer's (l), and z is from the slab's highest atom under the layer alone. Atoms count as bonded within 1.22 times the sum of their covalent radii plus 0.1 Å, and hollows of different stacking aren't told apart. Wavenumbers are with the slab held still, so by the reduced mass the stretch of a bond to one of its atoms is too low, by up to about half where that atom is much the lighter. The layer is held still too, so the stretch of a heavy atom's bond to one of its light atoms can be several times too low. The layer's copies are spectators, and whatever the equation names is added to them. Every structure has that same count, which stay whole on the slab but are arranged anew, and its energy is taken against the layer alone, as its own search arranged it, which needn't be the lowest way. What is added can squeeze the spectators into the rest of a small cell, which can cost more than on a wide face at this coverage. Only a metal atom that is added, bare or in a complex, may bond to spectators, and not if one of its ligands is their like. Any other bond to one counts as another species, and so as another step. Whether such a layer would form, or last at a process's temperature, isn't tested here. Each reactant and product is at its lowest found, in a cell of its own with the whole layer. But RhF6* was sought by landing the free molecule, so a lower form may lie behind a barrier. A path may pass through such a form, and the values still count from the given one.", "the_layer_alone_in_rev-vdW-DF2": {"copies_by_their_bonds": {"N to 3 Rh": 6}}, "search": "The learned potential PET-MAD began 18 scans and 40 guesses with the bonds half made, tried tops in 64 further arrangements of the spectators, and refined the lowest. DFT tried 3 of its lowest paths, and a lower one may exist. Moves between sites, of the spectators too, are taken to be faster than the step.", "known_errors": ["Against 15 barriers of small molecules on Ru, Rh, Ir and NiAl, derived from measurements (three are those of functionals that match molecular beams, one of them RPBE), the mean absolute error was 0.41 eV (46% of the mean size) in rev-vdW-DF2, 0.50 (55%) in r²SCAN+rVV10, 0.35 (39%) in optB88-vdW and 0.16 (18%) in RPBE. On average rev-vdW-DF2 put the 7 from the gas 0.56 eV (77%) too low, the 5 splittings on the surface 0.29 eV (31%) too low and the 3 recombinations 0.28 eV (22%) too high. In rev-vdW-DF2, 29 differences between them of over 0.2 eV (0.87 on average) were 58% off, and 86% had the right sign. So rev-vdW-DF2 missed our pass mark (0.2 eV and 25%, with differences under 50% off and 85% right in sign). RPBE met it. Trends between faces are barely tested. No measured case had a halogen, a precursor or a large ligand, or was on Mo or a silicide.", "In all 26 whole reactions that were checked against tabulated enthalpies (of metal halides, carbonyls and RuO₄), all four methods put the way from the gaseous precursor to the film too far uphill, by a mean 1.6 to 1.9 eV a molecule (47% to 57% of the mean size). Their spread doesn't show this error, and how it's shared among the steps is unknown.", "That check is of clean faces. Among spectators only two values were checked, water's binding among O on Ru and CO's barrier to burning among O on Rh (with 0.44 of a layer, against the measured 0.5), and the mean absolute error was 0.18 eV (20% of the mean size) in rev-vdW-DF2, 0.33 (37%) in r²SCAN+rVV10, 0.18 (21%) in optB88-vdW and 0.27 (30%) in RPBE. These are too few for a pass.", "A lower arrangement may exist. A fragment that is no step's reactant has seldom had such a start.", "Of 161 random states and tops on covered faces, a search twice as long from another seed found one lower by over 0.1 eV for 29 (18%), by 1.12 eV at most, and only a higher one for 25. It found one for 1 of the 2 that had none.", "In 14 random cases with no spin in the narrower cells, VASP's r²SCAN+rVV10 gave the saddles' heights over their two ends within 0.008 eV of this program's on average (1.0% of their mean size), and 0.04 eV at worst."], "outcome": "The top is a saddle that was converged on DFT's forces, with a negative curvature along its mode. DFT relaxations from its two sides gave the structures before and after it. Those could stop at 0.05 eV/Å, so either may be a shelf and no true minimum.", "top_above_the_reactants_eV": {"covered": {"rev-vdW-DF2": 0.67, "r²SCAN+rVV10": 0.58, "optB88-vdW": 0.74, "RPBE": 0.98, "range": "0.40 eV, 54% of their mean size (0.16 eV without RPBE)"}, "clean": {"rev-vdW-DF2": 0.32, "r²SCAN+rVV10": 0.07, "optB88-vdW": 0.3, "RPBE": 0.77}}, "top_above_the_free_molecule_eV": {"covered": {"rev-vdW-DF2": -4.1, "r²SCAN+rVV10": -4.88, "optB88-vdW": -4.34, "RPBE": -2.53, "range": "2.35 eV, 59% of their mean size (0.78 eV without RPBE)", "signs": "agree"}, "clean": {"rev-vdW-DF2": -3.76, "r²SCAN+rVV10": -4.65, "optB88-vdW": -4.01, "RPBE": -2.29}}, "rise_of_the_top_from_the_clean_face_eV": {"rev-vdW-DF2": -0.34, "r²SCAN+rVV10": -0.23, "optB88-vdW": -0.33, "RPBE": -0.24, "range": "0.11 eV, 39% of their mean size (0.11 eV without RPBE)", "signs": "agree"}, "rates": {"about": "By transition-state theory, at kT/h over the highest in free energy of the top and the two sides, with no tunnelling, diffusion or count of equivalent paths. Where two fragments meet, a constant is per site, and is to be multiplied by both coverages. The adsorbate's atoms vibrate harmonically on a rigid slab, with imaginary modes and those under 50 cm⁻¹ raised to that, which understates the entropy of what is loosely bound. They leave out the layer's own vibrations and the entropy of its arrangements. The products apart have no energy here, so no rise to them is counted.", "°C": [200, 300, 400], "forward": {"rev-vdW-DF2_zero_point_change_to_the_top_eV": -0.02, "rev-vdW-DF2_prefactor_over_the_top_at_300_°C_per_s": "1.8e+12", "log10_rate_constant_per_s": {"rev-vdW-DF2": [5.3, 6.5, 7.4], "r²SCAN+rVV10": [6.2, 7.3, 8.1], "optB88-vdW": [4.6, 5.9, 6.9], "RPBE": [2.0, 3.8, 5.1], "range": [4.2, 3.5, 3.0], "range_without_RPBE": [1.6, 1.4, 1.2]}}, "from_the_gas": {"about": "Of an ideal gas that is trapped at every collision, and then either leaves or takes this step, on 15 sites a nm². It assumes a free way to where the path begins, which may be a ready hole in the layer, so the real chance may be orders of magnitude lower.", "collisions_per_site_and_s_at_10_Pa": [5500.0, 5000.0, 4600.0], "log10_chance_per_collision_if_the_way_in_is_free": {"rev-vdW-DF2": [0.0, 0.0, 0.0], "r²SCAN+rVV10": [0.0, 0.0, 0.0], "optB88-vdW": [0.0, 0.0, 0.0], "RPBE": [0.0, 0.0, 0.0], "range": [0.0, 0.0, 0.0], "range_without_RPBE": [0.0, 0.0, 0.0]}}}, "in_rev-vdW-DF2": {"apart": {"RhF6*": "F to 1 Rh (×3)"}, "along_the_path": {"before": {"eV_against_the_top_on_the_structures_mesh": -0.4, "parting_Rh1–F5_Å": 2.0, "bonded": "F to 1 Rh (×3)"}, "top": {"eV_against_the_top_on_the_structures_mesh": 0.0, "parting_Rh1–F5_Å": 2.56, "bonded": "Rh to 1 Rh; F to 1 Rh (×2); F to 2 Rh"}, "after": {"eV_against_the_top_on_the_structures_mesh": -0.19, "parting_Rh1–F5_Å": 3.33, "bonded": "Rh to 2 Rh; F to 1 Rh (×2); F to 2 Rh"}}, "at_the_top": {"bonds_to_the_slab_Å": {"Rh1–Rh(s)": [3.14], "F4–Rh(s)": [2.12], "F5–Rh(s)": [2.19, 2.26], "F6–Rh(s)": [2.11]}, "own_bonds_Å": {"Rh1–F2": 1.93, "Rh1–F3": 1.96, "Rh1–F4": 2.07, "Rh1–F6": 2.0, "Rh1–F7": 1.88}, "bader_charge_e": -1.88, "bader_charges_e": {"Rh1": 1.57, "F2": -0.57, "F3": -0.59, "F4": -0.6, "F5": -0.61, "F6": -0.59, "F7": -0.48}, "work_function_eV": {"the_layer_alone": 3.56, "with_it": 6.36}, "wavenumbers_cm-1": "131i 51 65 94 111 126 146 180 188 221 228 235 253 323 343 347 380 459 511 527 596", "to_the_nearest_spectators_Å": ["F3–H(l) 1.54", "F2–H(l) 1.86", "F6–N(l) 2.78"], "structure_Å": "Rh1 0.00 0.00 2.67; F2 -1.70 0.45 3.46; F3 1.01 1.51 3.40; F4 1.77 -0.75 1.91; F5 -1.05 2.10 1.64; F6 -0.96 -1.56 1.88; F7 0.45 -1.19 4.05; Rh(s) 0.62 1.15 -0.19; Rh(s) 1.92 -1.21 -0.15; Rh(s) -2.04 1.21 -0.10; Rh(s) -0.77 3.51 -0.09; Rh(s) -0.70 -1.20 -0.18; H(l) 1.71 1.94 2.10; H(l) -3.01 0.40 2.14; N(l) -3.36 -2.75 1.13"}}, "notes": ["The two faces' tops are bound in unlike ways, so their difference includes a change of path."], "doubts": ["The barrier to getting through the layer from the gas has no estimate here, and may be what limits this step."], "notes_on_the_results": {"doubts": ["RhF6* has a moment, but r²SCAN+rVV10 would make the whole slab a magnet. So that method ran without spin, and its energy includes rev-vdW-DF2's change with spin, of -0.03 eV.", "RhF6* on the clean face has a moment, but r²SCAN+rVV10 would make the whole slab a magnet. So that method ran without spin, and its energy includes rev-vdW-DF2's change with spin, of -0.07 eV."]}, "run_times": ["a search for a fragment's layers with the learned potential PET-MAD (104 atoms): 1,187 s on 16 vCPUs (AMD EPYC).", "anneals by molecular dynamics, and relaxations with a learned potential, and not DFT (76 atoms): 93 s on one shared H100.", "relaxations with a learned potential, and not DFT (76 atoms): 1 s on one shared H100.", "rev-vdW-DF2 relaxation of a slab in our DFT code, 5 runs (76 atoms): 37 to 63 s each on 16 vCPUs (AMD EPYC, Intel Xeon).", "rev-vdW-DF2 single point on a slab in our DFT code, with a search for lower electronic states, 4 runs (76 to 83 atoms): 21 to 485 s each on 16 vCPUs (AMD EPYC, Intel Xeon).", "a search for a fragment's poses with the learned potential PET-MAD (71 atoms): 843 s on 16 vCPUs (AMD EPYC).", "a search for a step's saddles with the learned potential PET-MAD, 2 runs (71 to 83 atoms): 796 to 985 s each on 16 vCPUs (AMD EPYC).", "a search for a fragment's poses among spectators with the learned potential PET-MAD (83 atoms): 633 s on 16 vCPUs (AMD EPYC).", "rev-vdW-DF2 search for a saddle and its ends in our DFT code, with the learned potential PET-MAD choosing the steps (83 atoms): 2,766 s on 16 vCPUs (Intel Xeon).", "r²SCAN+rVV10 single point on a slab in our DFT code, with a search for lower electronic states, 2 runs (76 to 83 atoms): 149 to 167 s each on 16 vCPUs (AMD EPYC).", "optB88-vdW single point on a slab in our DFT code, with a search for lower electronic states, 2 runs (76 to 83 atoms): 52 to 101 s each on 16 vCPUs (AMD EPYC, Intel Xeon).", "RPBE single point on a slab in our DFT code, with a search for lower electronic states, 2 runs (76 to 83 atoms): 97 to 175 s each on 16 vCPUs (Intel Xeon).", "rev-vdW-DF2 force constants of an adsorbate by finite differences in our DFT code, 2 runs (83 atoms): 241 to 509 s each on 16 vCPUs (AMD EPYC, Intel Xeon)."]}